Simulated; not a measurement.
{"material": "amorphous Ti₅₉Hf₄₁ oxide", "family": "amorphous high-κ oxides", "design": {"base": "Hf", "second": "Ti", "second_percent": 59, "third": null, "third_percent": 0, "fourth": null, "fourth_percent": 0, "nitrogen": 0}, "nominal_atomic_percent": {"Hf": 13.67, "O": 66.67, "Ti": 19.67}, "method": "One cell of this glass, which learned potentials quenched from the melt and DFT then relaxed. One cell's values scatter about the glass's. Springs kept the hot anions from pairing. So fast a quench leaves more disorder than a real glass has, and the composition may really crystallise or unmix. VASP then calculated the cells in r²SCAN+rVV10 at one k-point, without spin. A cell counts as relaxed if no force is over 0.15 eV/Å. A learned potential proposes how the ions follow a strain or a field, and directions in which it slides are pinned. That can leave one cell's modulus a fifth too high. The moduli are Voigt's averages, an upper bound. Neighbours are counted within 1.32 times the cation's usual distance to its three nearest anions, and their means are over the cations. The mean bond length averages each kind of bond's median. The formation energy is from the elements' crystals and molecules, whose runs had their own cutoff and k-meshes, with no correction. The electrons' responses are plain r²SCAN's. The spectrum is of independent electrons on a finer mesh, with the empty bands raised by HSE06's shift. Tauc's line is fitted where α is 30,000 to 200,000 per cm, and no gap is given where it ends well below the cells' lowest transitions. The index is at 633 nm, from ε∞ in a finite field, with that spectrum's dispersion.", "check_against_measurements": {"summary": "Against measurements on dense films and bulk glasses of oxides and oxynitrides, this method's mean error, and its root-mean-square error in a change, were: density 1% low and 5% (45 cases); Young's modulus 18% low and 21% (29 cases); index 1% high and 3% (34 cases); dielectric constant κ 3% low and 37% (76 cases); Tauc gap 13% low and 23% (31 cases, and 1 with no value). Over amorphous materials of all sorts, they were 1% high and 2% for 50 bond lengths, and 1% high and 13% for 53 coordination numbers. No formation energy or thermal conductivity was compared.", "properties": {"density": {"bar": "met", "least_change_taken_as_resolved": "12%"}, "Young's modulus": {"bar": "missed, with an error in a change of 21% (23% among films), against a bar of 11% and 64% for predicting no change", "least_change_taken_as_resolved": "26%"}, "refractive index": {"bar": "missed, with an error in a change of 4.1% among films, against a bar of 3.5% and 19% for predicting no change", "least_change_taken_as_resolved": "7%"}, "dielectric constant κ": {"bar": "missed, with an error in a change of 37% (45% among films), against a bar of 15% and 90% for predicting no change", "least_change_taken_as_resolved": "57%"}, "Tauc gap": {"bar": "missed, with an error in a change of 23%, against a bar of 9% and 39% for predicting no change", "least_change_taken_as_resolved": "26%"}, "mean bond length": {"bar": "missed, with an error in a change of 2.7% among films, against a bar of 2% and 22% for predicting no change", "least_change_taken_as_resolved": "4%"}, "mean coordination number": {"bar": "missed, with an error in a change of 13% (15% among films), against a bar of 10% and 69% for predicting no change", "least_change_taken_as_resolved": "17%"}}}, "atoms_in_the_cell": {"Hf": 14, "O": 68, "Ti": 20}, "density_g_per_cm3": 6.025, "youngs_modulus_gpa": 128.976, "mean_coordination": 5.618, "mean_bond_length_angstrom": 1.995, "formation_energy_ev_per_atom": -3.475, "static_dielectric_constant": 23.51, "refractive_index": 2.202, "tauc_gap_ev": 4.266, "bulk_modulus_gpa": 104.596, "shear_modulus_gpa": 49.817, "electronic_dielectric_constant": 4.63, "hse06_gap_between_levels_at_gamma_ev": 4.16, "failures": [], "structure_from_the_learned_potential": {"cubic_cell_side_angstrom": 10.801, "positions_angstrom": {"Hf": [[5.681, 5.249, 9.262], [1.518, 0.286, 3.654], [3.102, 5.788, 0.389], [5.822, 0.192, 3.717], [6.661, 9.802, 6.709], [10.546, 6.892, 6.737], [10.378, 1.571, 9.937], [7.589, 1.108, 0.828], [9.775, 9.431, 1.541], [8.151, 5.865, 1.585], [9.055, 4.476, 9.488], [1.472, 4.575, 8.45], [3.35, 6.067, 6.115], [2.292, 8.086, 2.719]], "O": [[8.598, 2.648, 10.368], [3.255, 9.356, 1.489], [2.738, 4.274, 1.962], [5.439, 2.289, 3.537], [2.524, 10.796, 6.845], [2.721, 9.578, 9.437], [10.223, 7.459, 4.838], [1.657, 1.38, 10.249], [10.459, 8.531, 10.645], [1.767, 6.333, 9.618], [1.618, 1.772, 4.969], [7.356, 0.06, 5.107], [1.948, 1.088, 1.919], [2.397, 9.284, 4.488], [5.633, 0.09, 1.624], [4.873, 4.727, 0.323], [0.745, 9.415, 2.522], [9.065, 9.631, 3.553], [6.566, 0.867, 9.992], [7.686, 0.958, 2.872], [0.477, 4.216, 3.772], [9.804, 5.627, 0.323], [7.464, 8.032, 5.564], [2.454, 4.026, 10.227], [0.015, 3.451, 9.282], [8.355, 9.364, 7.622], [1.426, 6.817, 1.288], [10.162, 0.379, 5.886], [7.414, 5.385, 10.287], [4.773, 2.538, 6.127], [2.28, 6.538, 4.208], [5.331, 9.046, 10.387], [5.73, 3.33, 8.708], [3.915, 6.848, 2.108], [7.45, 6.389, 3.624], [5.015, 9.997, 5.342], [9.201, 7.488, 2.153], [3.4, 4.294, 4.857], [9.002, 0.85, 8.613], [3.119, 7.841, 6.917], [5.129, 6.524, 5.063], [7.764, 9.622, 0.94], [8.203, 3.527, 7.842], [5.019, 9.22, 7.711], [6.615, 0.897, 7.342], [3.706, 4.832, 7.745], [8.86, 5.667, 6.201], [0.278, 2.96, 1.232], [6.842, 4.298, 5.487], [8.791, 4.146, 2.366], [8.905, 2.636, 4.64], [0.097, 8.68, 7.432], [10.442, 1.166, 3.228], [3.947, 2.135, 0.923], [6.657, 2.883, 1.197], [5.408, 4.8, 3.041], [0.53, 0.676, 8.214], [9.628, 0.483, 0.666], [2.146, 2.766, 7.596], [6.334, 6.228, 7.567], [1.372, 5.718, 6.689], [3.995, 1.274, 8.727], [10.289, 5.922, 8.596], [5.785, 8.761, 3.102], [4.291, 6.723, 9.71], [6.442, 7.04, 1.361], [3.737, 0.385, 3.4], [10.542, 3.313, 6.552]], "Ti": [[4.163, 2.816, 7.744], [4.18, 8.533, 9.137], [6.139, 8.948, 1.192], [2.439, 0.416, 8.735], [0.239, 6.874, 10.551], [5.555, 6.794, 3.096], [7.276, 1.799, 8.664], [8.898, 0.749, 4.283], [5.286, 3.633, 4.684], [9.905, 10.239, 7.48], [2.165, 4.801, 3.613], [3.408, 9.468, 6.075], [10.148, 3.118, 2.878], [5.125, 3.438, 1.673], [0.805, 1.853, 6.532], [6.913, 6.252, 5.883], [2.063, 2.669, 0.745], [3.702, 0.3, 1.599], [8.717, 7.902, 4.047], [8.748, 3.811, 6.102]]}}, "structure_relaxed_by_dft": {"cubic_cell_side_angstrom": 10.779, "positions_angstrom": {"Hf": [[5.649, 5.239, 9.247], [1.519, 0.277, 3.656], [3.087, 5.786, 0.4], [5.808, 0.17, 3.702], [6.669, 9.763, 6.696], [10.526, 6.874, 6.721], [10.358, 1.566, 9.901], [7.57, 1.115, 0.805], [9.746, 9.41, 1.522], [8.115, 5.834, 1.573], [9.032, 4.462, 9.472], [1.46, 4.571, 8.438], [3.357, 6.051, 6.119], [2.243, 8.055, 2.747]], "O": [[8.584, 2.637, 10.349], [3.214, 9.33, 1.524], [2.733, 4.256, 1.967], [5.426, 2.272, 3.518], [2.537, 0.027, 6.823], [2.696, 9.556, 9.416], [10.233, 7.424, 4.805], [1.658, 1.384, 10.222], [10.439, 8.511, 10.613], [1.75, 6.327, 9.615], [1.625, 1.802, 4.94], [7.356, 0.032, 5.087], [1.941, 1.095, 1.926], [2.391, 9.262, 4.496], [5.614, 0.099, 1.612], [4.846, 4.721, 0.326], [0.727, 9.402, 2.531], [9.034, 9.594, 3.53], [6.57, 0.841, 9.935], [7.674, 0.955, 2.851], [0.47, 4.2, 3.782], [9.768, 5.595, 0.323], [7.461, 8.017, 5.55], [2.44, 4.023, 10.209], [0.013, 3.445, 9.263], [8.374, 9.349, 7.612], [1.395, 6.779, 1.322], [10.199, 0.379, 5.847], [7.38, 5.356, 10.276], [4.761, 2.525, 6.11], [2.292, 6.515, 4.23], [5.267, 9.047, 10.384], [5.726, 3.323, 8.684], [3.891, 6.843, 2.12], [7.428, 6.373, 3.612], [5.012, 9.977, 5.344], [9.176, 7.46, 2.13], [3.398, 4.283, 4.868], [9.0, 0.896, 8.533], [3.16, 7.825, 6.932], [5.118, 6.517, 5.053], [7.737, 9.61, 0.942], [8.185, 3.539, 7.82], [5.031, 9.22, 7.716], [6.594, 0.901, 7.288], [3.713, 4.823, 7.755], [8.84, 5.664, 6.169], [0.268, 2.957, 1.225], [6.824, 4.291, 5.475], [8.769, 4.141, 2.387], [8.875, 2.61, 4.642], [0.147, 8.669, 7.378], [10.423, 1.159, 3.216], [3.937, 2.135, 0.927], [6.651, 2.892, 1.19], [5.376, 4.787, 3.039], [0.544, 0.671, 8.193], [9.605, 0.47, 0.642], [2.148, 2.764, 7.587], [6.321, 6.233, 7.562], [1.384, 5.72, 6.681], [4.0, 1.28, 8.731], [10.259, 5.897, 8.562], [5.765, 8.756, 3.106], [4.269, 6.715, 9.702], [6.414, 7.033, 1.358], [3.729, 0.37, 3.396], [10.531, 3.324, 6.545]], "Ti": [[4.16, 2.81, 7.732], [4.151, 8.512, 9.106], [6.11, 8.935, 1.187], [2.44, 0.423, 8.718], [0.23, 6.845, 10.558], [5.53, 6.783, 3.091], [7.254, 1.801, 8.611], [8.868, 0.74, 4.258], [5.281, 3.612, 4.672], [9.923, 10.219, 7.439], [2.165, 4.779, 3.621], [3.411, 9.457, 6.075], [10.133, 3.103, 2.872], [5.11, 3.429, 1.669], [0.82, 1.858, 6.507], [6.898, 6.244, 5.873], [2.051, 2.676, 0.746], [3.68, 0.294, 1.595], [8.715, 7.862, 4.018], [8.74, 3.804, 6.086]]}}, "run_times": ["melt and quench on the learned potential PET-MAD-S 1.6 (with VASP's single points, to correct its pressure), 6 runs (99 to 102 atoms): 6,593 to 8,088 s each on 4 vCPUs (AMD EPYC).", "r²SCAN+rVV10 relaxation in VASP, 6 runs (99 to 102 atoms): 494 to 1,477 s each on 16 vCPUs (AMD EPYC, Intel Xeon).", "r²SCAN response to a field in VASP, 4 runs (102 atoms): 988 to 2,543 s each on 16 vCPUs (AMD EPYC, Intel Xeon).", "r²SCAN+rVV10 force constants in VASP, 4 runs (102 atoms): 805 to 2,601 s each on 16 vCPUs (AMD EPYC, Intel Xeon).", "r²SCAN+rVV10 elastic constants in VASP, 6 runs (99 to 102 atoms): 1,392 to 2,574 s each on 16 vCPUs (AMD EPYC).", "HSE06 levels in VASP, 4 runs (102 atoms): 330 to 488 s each on 16 vCPUs (AMD EPYC).", "r²SCAN optical spectrum in VASP, 4 runs (102 atoms): 665 to 851 s each on 16 vCPUs (AMD EPYC, Intel Xeon)."]}